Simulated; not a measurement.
{"formula": "Ti6In2Ge", "space_group": "P-62m", "property": "a calculation that gave no result", "of": {"calculation": "the spins' linear response", "settings": {"transition": "Néel", "functional": "r2SCAN"}}, "method": {"name": "the spins' linear response, for the crystal as relaxed in r²SCAN", "program": "dft"}, "notes": ["The remaining notes are on the crystal's structure and ground state.", "r²SCAN can give a metal moments that are too large, or that the real one lacks, and can choose the wrong order."], "caution": "The crystal's structure or ground state is in some doubt; see the notes after the results.", "structure": {"cell": {"a": 7.536, "c": 3.349}, "sites": [["Ti", "3f", 0.2566, 0, 0], ["Ti", "3g", 0.6313, 0, 0.5], ["In", "2c", "1/3", "2/3", 0], ["Ge", "1b", 0, 0, 0.5]], "relaxed_in": "r²SCAN", "starting_structure": "a calculated one from the Alexandria database"}, "ground_state": {"method": "r²SCAN", "program": "dft", "energy_above_hull_meV_per_atom": 53, "magnetic_order": "antiferromagnetic"}, "notes_on_the_results": {"notes": ["The calculation in r²SCAN gave no ordering temperature. The response couldn't be completed, as happens where a moment dies on the finer mesh or the state is unstable, so there are no values.", "The remaining notes are on the crystal's structure and ground state.", "In its magnetic order, a distortion strains the crystal by up to 0.4% and shifts atoms by up to 0.03 Å, which is averaged out in the structure that is given."]}, "run_times": {"this_calculation": ["r²SCAN single point (18 atoms, 48 k-points, spin-polarised, light settings): 25 s on 16 vCPUs (Intel Xeon).", "r²SCAN single point with exchange couplings, stopped by an error (18 atoms, 256 k-points, spin-polarised): 38 min on 16 vCPUs (Intel Xeon).", "Together these used 10 vCPU-hours."]}}